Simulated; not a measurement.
{"formula": "K2Al2Sb2O7", "space_group": "P-3m1", "property": "effective masses", "method": {"name": "r²SCAN without spin–orbit coupling or phonons, as the bare bands' conductivity masses, averaged over each edge's carriers at 300 K", "program": "The DFT code and BoltzTraP2 26.3.1", "known_error": "We have no test on bands as narrow as its holes', whose masses depend strongly on the functional, and whose real carriers often hop as small polarons, while in our tests the electrons' masses of 12 semiconductors were 8% off HSE06's."}, "notes": ["A carrier's mass is the harmonic mean over directions.", "The distance to the next band is the least at one k-point, among the states within 0.1 eV of the edge.", "Coordinates of k are in the reciprocal axes of the conventional cell.", "The remaining notes are on the crystal's structure and ground state.", "The gap in r²SCAN is typically 20 to 30% too narrow, by our tests."], "structure": {"cell": {"a": 5.654, "c": 8.046}, "sites": [["K", "2d", "1/3", "2/3", 0.4086], ["Al", "2c", 0, 0, 0.213], ["Sb", "2d", "1/3", "2/3", 0.8443], ["O", "1a", 0, 0, 0], ["O", "6i", 0.1686, 0.8314, 0.7086]], "relaxed_in": "r²SCAN", "starting_structure": "a measured one from the Crystallography Open Database"}, "values": {"electron_mass_mₑ": 0.72, "electron_masses_by_direction_mₑ": {"in the ab plane": 0.6, "along c": 1.1}, "electron_density_of_states_mass_mₑ": 1.1, "effective_density_of_conduction_states_at_300_K_per_cm3": 3.1e+19, "conduction_bottom_at": "K", "distance_to_the_next_conduction_band_eV": 1.35, "hole_mass_mₑ": 3.2, "hole_masses_by_direction_mₑ": {"in the ab plane": 7.9, "along c": 1.4}, "hole_density_of_states_mass_mₑ": 7.1, "effective_density_of_valence_states_at_300_K_per_cm3": 4.8e+20, "valence_top_at": "near k = (0.11, 0.03, 0)", "distance_to_the_next_valence_band_eV": 0.26}, "ground_state": {"method": "r²SCAN", "program": "dft", "energy_above_hull_meV_per_atom": 0, "magnetic_order": "none"}, "run_times": {"this_property": ["r²SCAN single point with band energies, 2 runs (13 atoms, 48 k-points): 8 s (bands at 1 k-point) and 15 s (bands at 38 k-points) on 4 vCPUs (AMD EPYC).", "r²SCAN single point with band energies, 4 runs (13 atoms, 48 k-points): from 9 s (bands at 227 k-points) to 15 s (bands at 320 k-points) on 16 vCPUs (AMD EPYC), summing to 47 s.", "BoltzTraP2, band interpolation and Boltzmann transport (13 atoms, 6 bands, 361 irreducible k-points): 7 s on 4 vCPUs (AMD EPYC).", "Together these used 15 vCPU-minutes."]}}